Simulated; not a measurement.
{"formula": "C6H18AsCl2NSi2", "space_group": "P-1", "property": "electric field gradients and quadrupole couplings", "method": {"name": "r²SCAN+rVV10", "program": "dft", "known_error": "In our tests on 74 crystals, 83 quadrupole couplings of various elements lay typically 10% from the measured ones, and within 25% four times in five, though small ones can be far off."}, "notes": ["The gradients are for atoms at rest. Vzz is the tensor's principal value of largest size. A coupling is the size of eQVzz/h, for the isotope's tabulated quadrupole moment Q (Stone, IAEA, INDC(NDS)-0833, 2021). A site's number counts its element's sites in the structure's order.", "Our tests had no ²H, and no ¹⁴N in a molecule. Where water or a CH₃, NH₃ or NH₄ group turns, a measured coupling is an average, and can be far smaller.", "The remaining notes are on the crystal's structure and ground state.", "In a crystal of molecules, the gap in r²SCAN+rVV10 was typically 35 to 45% narrower than by G₀W₀ in our tests."], "values": {"sites": {"N": {"Vzz_1e21_V_per_m2": -5.48, "asymmetry": 0.77, "isotope": "14N", "quadrupole_coupling_size_MHz": 2.71, "highest_NQR_line_MHz": 2.55}, "H1": {"Vzz_1e21_V_per_m2": 2.89, "asymmetry": 0.02, "isotope": "2H", "quadrupole_coupling_size_MHz": 0.2, "highest_NQR_line_MHz": 0.151}, "H2": {"Vzz_1e21_V_per_m2": 2.9, "asymmetry": 0.03, "isotope": "2H", "quadrupole_coupling_size_MHz": 0.2, "highest_NQR_line_MHz": 0.151}, "H3": {"Vzz_1e21_V_per_m2": 2.85, "asymmetry": 0.02, "isotope": "2H", "quadrupole_coupling_size_MHz": 0.197, "highest_NQR_line_MHz": 0.149}, "H4": {"Vzz_1e21_V_per_m2": 2.87, "asymmetry": 0.03, "isotope": "2H", "quadrupole_coupling_size_MHz": 0.198, "highest_NQR_line_MHz": 0.15}, "H5": {"Vzz_1e21_V_per_m2": 2.88, "asymmetry": 0.03, "isotope": "2H", "quadrupole_coupling_size_MHz": 0.199, "highest_NQR_line_MHz": 0.151}, "H6": {"Vzz_1e21_V_per_m2": 2.84, "asymmetry": 0.03, "isotope": "2H", "quadrupole_coupling_size_MHz": 0.197, "highest_NQR_line_MHz": 0.149}, "H7": {"Vzz_1e21_V_per_m2": 2.83, "asymmetry": 0.02, "isotope": "2H", "quadrupole_coupling_size_MHz": 0.196, "highest_NQR_line_MHz": 0.148}, "H8": {"Vzz_1e21_V_per_m2": 2.84, "asymmetry": 0.02, "isotope": "2H", "quadrupole_coupling_size_MHz": 0.196, "highest_NQR_line_MHz": 0.148}, "H9": {"Vzz_1e21_V_per_m2": 2.85, "asymmetry": 0.03, "isotope": "2H", "quadrupole_coupling_size_MHz": 0.197, "highest_NQR_line_MHz": 0.149}, "H10": {"Vzz_1e21_V_per_m2": 2.9, "asymmetry": 0.03, "isotope": "2H", "quadrupole_coupling_size_MHz": 0.2, "highest_NQR_line_MHz": 0.152}, "H11": {"Vzz_1e21_V_per_m2": 2.89, "asymmetry": 0.04, "isotope": "2H", "quadrupole_coupling_size_MHz": 0.2, "highest_NQR_line_MHz": 0.152}, "H12": {"Vzz_1e21_V_per_m2": 2.85, "asymmetry": 0.02, "isotope": "2H", "quadrupole_coupling_size_MHz": 0.197, "highest_NQR_line_MHz": 0.149}, "H13": {"Vzz_1e21_V_per_m2": 2.82, "asymmetry": 0.03, "isotope": "2H", "quadrupole_coupling_size_MHz": 0.195, "highest_NQR_line_MHz": 0.148}, "H14": {"Vzz_1e21_V_per_m2": 2.85, "asymmetry": 0.03, "isotope": "2H", "quadrupole_coupling_size_MHz": 0.197, "highest_NQR_line_MHz": 0.149}, "H15": {"Vzz_1e21_V_per_m2": 2.81, "asymmetry": 0.02, "isotope": "2H", "quadrupole_coupling_size_MHz": 0.194, "highest_NQR_line_MHz": 0.147}, "H16": {"Vzz_1e21_V_per_m2": 2.87, "asymmetry": 0.03, "isotope": "2H", "quadrupole_coupling_size_MHz": 0.198, "highest_NQR_line_MHz": 0.15}, "H17": {"Vzz_1e21_V_per_m2": 2.88, "asymmetry": 0.03, "isotope": "2H", "quadrupole_coupling_size_MHz": 0.199, "highest_NQR_line_MHz": 0.151}, "H18": {"Vzz_1e21_V_per_m2": 2.81, "asymmetry": 0.02, "isotope": "2H", "quadrupole_coupling_size_MHz": 0.194, "highest_NQR_line_MHz": 0.147}, "Si1": {"Vzz_1e21_V_per_m2": 4.61, "asymmetry": 0.32}, "Si2": {"Vzz_1e21_V_per_m2": 4.59, "asymmetry": 0.17}, "C1": {"Vzz_1e21_V_per_m2": -1.02, "asymmetry": 0.24}, "C2": {"Vzz_1e21_V_per_m2": -0.87, "asymmetry": 0.06}, "C3": {"Vzz_1e21_V_per_m2": -1.05, "asymmetry": 0.21}, "C4": {"Vzz_1e21_V_per_m2": -0.95, "asymmetry": 0.2}, "C5": {"Vzz_1e21_V_per_m2": -1.07, "asymmetry": 0.24}, "C6": {"Vzz_1e21_V_per_m2": -1.13, "asymmetry": 0.04}, "As": {"Vzz_1e21_V_per_m2": -30.9, "asymmetry": 0.21, "isotope": "75As", "quadrupole_coupling_size_MHz": 232, "highest_NQR_line_MHz": 117}, "Cl1": {"Vzz_1e21_V_per_m2": 21.4, "asymmetry": 0.1, "Vzz_axis": "towards a neighbouring As", "isotope": "35Cl", "quadrupole_coupling_size_MHz": 42.4, "highest_NQR_line_MHz": 21.2}, "Cl2": {"Vzz_1e21_V_per_m2": 23.1, "asymmetry": 0.11, "Vzz_axis": "towards a neighbouring As", "isotope": "35Cl", "quadrupole_coupling_size_MHz": 45.7, "highest_NQR_line_MHz": 22.9}}}, "structure": {"cell": {"a": 7.89, "b": 8.51, "c": 11.137, "alpha": 91.08, "beta": 94.83, "gamma": 116.2}, "sites": [["N", "2i", 0.0197, 0.157, 0.2748], ["H", "2i", 0.0203, 0.5355, 0.3372], ["H", "2i", 0.1137, 0.4843, 0.0758], ["H", "2i", 0.1578, 0.5003, 0.4577], ["H", "2i", 0.1919, 0.7314, 0.9475], ["H", "2i", 0.1953, 0.6072, 0.8192], ["H", "2i", 0.1902, 0.3227, 0.0459], ["H", "2i", 0.2676, 0.6649, 0.3562], ["H", "2i", 0.2727, 0.0958, 0.9514], ["H", "2i", 0.2851, 0.8033, 0.5744], ["H", "2i", 0.3224, 0.226, 0.8251], ["H", "2i", 0.3472, 0.0299, 0.5744], ["H", "2i", 0.3572, 0.5384, 0.096], ["H", "2i", 0.4057, 0.7845, 0.8848], ["H", "2i", 0.4416, 0.3581, 0.4223], ["H", "2i", 0.4865, 0.1508, 0.8855], ["H", "2i", 0.4792, 0.305, 0.2754], ["H", "2i", 0.4979, 0.9579, 0.6561], ["H", "2i", 0.4618, 0.4773, 0.6799], ["Si", "2i", 0.1992, 0.3758, 0.2665], ["Si", "2i", 0.2252, 0.9079, 0.7685], ["C", "2i", 0.155, 0.5322, 0.3632], ["C", "2i", 0.2154, 0.4352, 0.1063], ["C", "2i", 0.253, 0.7393, 0.8622], ["C", "2i", 0.3354, 0.1158, 0.8657], ["C", "2i", 0.3492, 0.9266, 0.6301], ["C", "2i", 0.4333, 0.3868, 0.3273], ["As", "2i", 0.1206, 0.016, 0.3296], ["Cl", "2i", 0.1157, 0.8691, 0.1564], ["Cl", "2i", 0.1264, 0.205, 0.6011]], "relaxed_in": "r²SCAN+rVV10", "starting_structure": "a measured one from the Crystallography Open Database"}, "ground_state": {"method": "r²SCAN+rVV10", "program": "dft", "energy_above_hull_meV_per_atom": 91, "magnetic_order": "none"}, "notes_on_the_results": {"notes": ["By Löwdin's projections, Cl1's p orbital along the axis of Vzz holds 1.52 electrons, and the two across it 1.94 each on average; Cl2's p orbital along the axis of Vzz holds 1.49 electrons, and the two across it 1.93 each on average. These counts move charge from anions to cations, so they compare only between sites with like neighbours, and to about 0.03 electron. In our tests such counts followed large changes of a gradient, but not always those of about 10%.", "The remaining notes are on the crystal's structure and ground state.", "Its volume ends 6% smaller than in the measured structure from which it began. The calculation leaves out thermal and zero-point expansion."]}, "run_times": {"this_property": ["r²SCAN+rVV10 single point with electric field gradients (60 atoms, 75 k-points): 28 s on 16 vCPUs (AMD EPYC).", "r²SCAN+rVV10 single point (60 atoms, 75 k-points): 54 s on 16 vCPUs (AMD EPYC).", "Together these used 22 vCPU-minutes."]}}